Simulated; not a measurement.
{"formula": "Zr2SnGeTe2", "space_group": "P-4m2", "property": "band gap", "method": {"name": "HSE06, without phonons or spin–orbit coupling, but for the values that name the coupling", "program": "dft", "known_error": "In our tests HSE06 closed several narrow gaps, of up to 0.3 eV, and an optical one of 0.75 eV. A zero can also be false where the real crystal has a lower symmetry."}, "notes": ["The calculation keeps the crystal's symmetry, so it could miss a gap that needs orbitals or charges to order, or atoms to pair."], "values": {"band_gap_eV": 0.0, "band_gap_with_spin_orbit_eV": 0.0}, "structure": {"cell": {"a": 3.987, "c": 8.74}, "sites": [["Zr", "2g", 0, 0.5, 0.2561], ["Sn", "1a", 0, 0, 0], ["Ge", "1b", 0.5, 0.5, 0], ["Te", "2g", 0, 0.5, 0.621]], "relaxed_in": "r²SCAN", "starting_structure": "a calculated one from the Open Quantum Materials Database"}, "ground_state": {"method": "r²SCAN", "program": "dft", "energy_above_hull_meV_per_atom": 11, "band_gap_eV": 0.0, "band_gap_with_spin_orbit_eV": 0.0, "magnetic_order": "none"}, "notes_on_the_results": {"notes": ["The valence and conduction bands overlap, by at least 0.30 eV.", "When HSE06 is made self-consistent with spin–orbit coupling, any gap is still under 0.05 eV."]}, "run_times": {"this_property": ["HSE06 single point with band energies (6 atoms, 147 k-points, bands at 11 k-points): 44 s on 16 vCPUs (AMD EPYC).", "HSE06+SOC single point with band energies (6 atoms, 147 k-points, bands at 3 k-points): 5.0 min on 16 vCPUs (AMD EPYC).", "Together these used 92 vCPU-minutes."]}}